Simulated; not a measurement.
{"formula": "Li3Y2USe6", "space_group": "C2/m", "property": "Bader charges", "method": {"name": "r²SCAN, with Bader's analysis of the density", "program": "our DFT code", "known_error": "In our tests on over 100 crystals, our DFT code's and VASP's mean charges of an element differed by 0.01 e in the median, and by about 0.3 e at most, in perchlorates, where our DFT code's match a calculation with all the electrons."}, "notes": ["A Bader charge is not an oxidation state: in a salt it's usually smaller, and in an alloy it also counts how the atoms share the space.", "Our own script averages the atoms' charges, and gives any maximum of the density on a bond between two like atoms of a non-metal or metalloid to those atoms.", "The values leave out spin–orbit coupling.", "The remaining notes are on the crystal's structure and ground state.", "A partly filled 5f shell has several states in r²SCAN, and a calculation can end in one that is up to 0.1 eV per atom above the lowest, with another gap and another ranking of the magnetic orders.", "The ground state's moments on uranium are the spins alone, without the orbital moments that spin–orbit coupling brings. The real moments on uranium, and their order, may be quite different, or they may vanish.", "r²SCAN puts the filled 5f levels of uranium too high and the empty ones too low, so the real gap may be much wider than r²SCAN's.", "The ground state's two gaps alone don't show whether spin–orbit coupling has inverted the bands.", "r²SCAN can choose the wrong magnetic order, or give one to a crystal that really has none."], "structure": {"cell": {"a": 7.113, "b": 12.325, "c": 6.929, "beta": 109.95}, "sites": [["Li", "2a", 0, 0, 0], ["Li", "4g", 0, 0.3299, 0], ["Y", "4h", 0, 0.1664, 0.5], ["U", "2d", 0, 0.5, 0.5], ["Se", "4i", 0.2438, 0, 0.7549], ["Se", "8j", 0.2454, 0.1705, 0.2466]], "relaxed_in": "r²SCAN", "starting_structure": "a calculated one from the Alexandria database"}, "values": {"mean_charges_e": {"Li": 0.91, "Y": 1.95, "U": 1.83, "Se": -1.41}, "mean_basin_volumes_Å3": {"Li": 4.2, "Y": 15.1, "U": 22.0, "Se": 36.8}}, "ground_state": {"method": "r²SCAN", "program": "our DFT code", "energy_above_hull_meV_per_atom": 14, "magnetic_order": "ferromagnetic"}, "run_times": {"this_property": ["Our DFT code, r²SCAN single point with Bader charges (12 atoms, 180 k-points, spin-polarised): 1.7 min on 16 vCPUs (Intel Xeon)."]}}